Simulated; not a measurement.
{"formula": "Ag3ZrBr8", "space_group": "R-3m", "property": "one free layer's structure and bands, and the energy to peel it off the crystal", "method": {"name": "r²SCAN+rVV10", "program": "dft", "known_error": "Layers with moments or a Hubbard U are all but untested against measurement, and in our tests of r²SCAN+rVV10 on others its exfoliation energies lay within the wide scatter of measurements for three crystals and 35% under the one measurement for a fourth, and of gapless layers only graphene has been compared, whose work function it put 0.3 eV too low."}, "notes": ["The layer's values leave out spin–orbit coupling.", "The free layer keeps the order of spins that it has within the crystal, and no other was tried.", "Without a Hubbard U, r²SCAN can turn an insulating oxide or halide with moments into a metal, so the real layer may have a gap.", "The shortest contact between the crystal's layers is Br–Br.", "The layer was relaxed with about 14 Å of vacuum between its images, keeping its symmetry, and wasn't tested for distortions or unstable vibrations. Its cell is converged to about 0.3% by its stress, with any steps made between relaxations in fixed cells.", "The space group and the ground state are the bulk crystal's, as are the sizes of the errors in the later notes, though their warnings about the method hold for the layer too.", "The remaining notes are on the crystal's structure and ground state.", "Without a U, r²SCAN+rVV10 can turn an insulating oxide or halide with moments into a metal.", "r²SCAN+rVV10 can give a metal moments that are too large, or that the real one lacks, and can choose the wrong order."], "caution": "The crystal's structure or ground state is in some doubt; see the notes after the results.", "values": {"exfoliation_energy_meV_per_Å2": 13.3, "exfoliation_energy_meV_per_atom": 62, "layer_band_gap_eV": 0.0, "layer_gap_of_one_spin_eV": 2.26, "layer_work_function_eV": 6.59, "layer_magnetic_order": "ferromagnetic", "layer_net_moment_μB_per_formula_unit": 0.98, "layer_thickness_between_outermost_nuclei_Å": 3.18, "layer_strain_when_freed_percent": -0.2, "layer_spacing_in_the_crystal_Å": 6.06, "shortest_contact_between_layers_Å": 3.82}, "structure": {"free_layer": {"layer_group_in_its_standard_setting": "p-3m1", "cell": {"a": 8.041, "b": 8.041, "gamma": 120.0}, "columns": ["element", "x", "y", "height_Å", "moment_within_its_sphere_μB"], "atoms": [["Ag", 0.0, 0.5, 0.0, 0.12], ["Ag", 0.5, 0.0, 0.0, 0.12], ["Ag", 0.5, 0.5, 0.0, 0.12], ["Zr", 0.0, 0.0, 0.0, 0.0], ["Br", 0.1518, 0.3035, -1.592, 0.03], ["Br", 0.1518, 0.8482, -1.592, 0.03], ["Br", 0.6965, 0.8482, -1.592, 0.03], ["Br", 0.6667, 0.3333, -1.307, 0.15], ["Br", 0.3333, 0.6667, 1.307, 0.15], ["Br", 0.3035, 0.1518, 1.592, 0.03], ["Br", 0.8482, 0.1518, 1.592, 0.03], ["Br", 0.8482, 0.6965, 1.592, 0.03]], "relaxed_in": "r²SCAN+rVV10"}, "bulk_crystal": {"cell": {"a": 8.055, "c": 18.185}, "sites": [["Ag", "9d", 0.5, 0, 0.5], ["Zr", "3b", 0, 0, 0.5], ["Br", "6c", 0, 0, 0.2377], ["Br", "18h", 0.1516, 0.8484, 0.5873]], "relaxed_in": "r²SCAN+rVV10", "starting_structure": "a calculated one from the Alexandria database"}}, "ground_state": {"method": "r²SCAN+rVV10", "program": "dft", "energy_above_hull_meV_per_atom": 27, "magnetic_order": "ferromagnetic", "kind_of_order_is_decided_in_this_method": false}, "notes_on_the_results": {"notes": ["The layer is a half-metal, whose Fermi level lies in the gap of one spin.", "The remaining notes are on the crystal's structure and ground state.", "The magnetic order is undecided, since a rougher run with opposed spins, which are slight within the atomic spheres, ended near or below parallel spins and wasn't followed up.", "The ground state's Fermi level lies about 0.2 eV below a gap of about 1.9 eV, with 1 hole between them for every 12 atoms."]}, "run_times": {"this_property": ["r²SCAN+rVV10 single point, 10 runs (12 atoms, spin-polarised): from 13 s (49 k-points, cell with vacuum) to 3.2 min (539 k-points) on 16 vCPUs (Intel Xeon), summing to 13 min.", "r²SCAN+rVV10 relaxation in a fixed cell, 3 runs (12 atoms, 49 k-points, spin-polarised, cell with vacuum): from 17 s to 29 s (both of those: 3 steps) on 16 vCPUs (Intel Xeon), summing to 65 s.", "r²SCAN+rVV10 single point with band energies, 3 runs (12 atoms, 49 k-points, spin-polarised, cell with vacuum): from 32 s (bands at 11 k-points) to 62 s (bands at 47 k-points) on 16 vCPUs (Intel Xeon), summing to 2.2 min.", "Together these used 4.3 vCPU-hours."]}}